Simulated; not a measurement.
{"formula": "AgCO2", "space_group": "P2_1/c", "property": "dielectric response", "method": {"name": "r²SCAN perturbation theory, at 0 K", "program": "dft", "known_error": "In our tests against measurements, in r²SCAN, electronic permittivities under 5, in transition metals' compounds, were typically 10% off (4 crystals), and static ones under 20 were 4% off (85, mostly measured at room temperature)."}, "notes": ["The indices and the reflectance, at normal incidence, hold well below the gap and above the vibrations, and the polarisability is by Clausius and Mossotti's relation. A single permittivity is a mean over directions, and the single index and the reflectance follow from the mean electronic permittivity. The principal indices are listed lowest first, and the birefringence is their spread.", "Tensors have x along a and y in the plane of a and b, and a Born tensor is that of the atom at its site's listed position, with a row for each direction of the field. An element's sites are numbered in the structure's order.", "The listed frequencies are harmonic, at Γ and transverse, with each degenerate set given once. Stability away from Γ wasn't calculated.", "The remaining notes are on the crystal's structure and ground state.", "r²SCAN puts Cu's and Ag's filled d levels too high, so such a compound's gap is typically 0.8 to 1.5 eV too narrow, and can close."], "values": {"static_permittivity": 7.67, "electronic_permittivity": 3.81, "ionic_permittivity": 3.85, "refractive_index": 1.95, "principal_refractive_indices": [1.8, 2.015, 2.035], "birefringence": 0.235, "reflectance_below_the_gap": 0.104, "electronic_polarisability_Å3_per_formula_unit": 5.61, "static_permittivity_tensor": [[8.02, 0, 0.39], [0, 6.36, 0], [0.39, 0, 8.62]], "electronic_permittivity_tensor": [[3.34, 0, 0.27], [0, 4.14, 0], [0.27, 0, 3.96]], "born_charges_e": [{"site": "Ag", "mean": 1.32, "tensor": [[1.04, -0.11, 0.11], [-0.17, 1.53, -0.02], [0.03, 0.05, 1.41]]}, {"site": "C", "mean": 1.53, "tensor": [[0.93, -0.13, 0.7], [-0.2, 1.16, 0.22], [0.72, 0.26, 2.5]]}, {"site": "O1", "mean": -1.44, "tensor": [[-1.09, 0.36, -0.46], [0.23, -1.27, 0.14], [-0.57, 0.24, -1.95]]}, {"site": "O2", "mean": -1.42, "tensor": [[-0.88, 0.01, -0.35], [-0.2, -1.42, 0.35], [-0.19, 0.53, -1.95]]}], "infrared_active_frequencies_cm-1": [39, 65, 66, 79, 88, 115, 131, 143, 197, 260, 268, 402, 410, 522, 522, 775, 778, 1327, 1338, 1576, 1653], "permittivity_that_each_adds": [0.03, 0.0, 0.52, 0.94, 0.28, 0.01, 0.63, 0.7, 0.0, 0.05, 0.31, 0.0, 0.02, 0.08, 0.02, 0.04, 0.01, 0.04, 0.01, 0.15, 0.0], "other_optical_frequencies_cm-1": [38, 41, 87, 103, 115, 120, 127, 141, 150, 171, 194, 211, 518, 530, 599, 607, 838, 838, 901, 905, 1407, 1408, 1578, 1606], "highest_polar_longitudinal_frequency_cm-1": 1665}, "structure": {"cell": {"a": 3.348, "b": 6.308, "c": 9.456, "beta": 103.18}, "sites": [["Ag", "4e", 0.1341, 0.0047, 0.1529], ["C", "4e", 0.4024, 0.6114, 0.0027], ["O", "4e", 0.1561, 0.6724, 0.8891], ["O", "4e", 0.497, 0.2119, 0.3801]], "relaxed_in": "r²SCAN", "starting_structure": "a measured one from the Crystallography Open Database"}, "ground_state": {"method": "r²SCAN", "program": "dft", "energy_above_hull_meV_per_atom": 186, "magnetic_order": "none"}, "notes_on_the_results": {"notes": ["Of the 3.85 that the ions add to the mean permittivity, 0.94 comes from the vibration at 79 cm⁻¹ (kinetic energy 56% Ag, 31% O and 13% C), 0.70 from that at 143 cm⁻¹ (73% O, 16% Ag and 11% C) and 0.63 from that at 131 cm⁻¹ (77% O and 15% Ag). The lowest vibration that adds 0.1 or more is at 66 cm⁻¹ (42% Ag, 42% O and 17% C), and adds 0.52. The polar vibrations' mean frequency, weighted by what each adds and taken over inverse squares, is 100 cm⁻¹.", "The lowest optical vibration's kinetic energy is 98% Ag, and the highest one's 69% C and 31% O.", "The structure's symmetry forbids piezoelectricity."]}, "run_times": {"this_property": ["r²SCAN DFPT Γ-point phonons, permittivity and Born charges with their ground state (16 atoms, 72 k-points, further k-points of its own for the field's response): 41 s on 16 vCPUs (AMD EPYC)."]}}